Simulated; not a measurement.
{"formula": "Sc3RuC4", "space_group": "Immm", "property": "plasma frequency and Fermi velocity", "method": {"name": "r²SCAN", "program": "The DFT code and BoltzTraP2 26.3.1", "known_error": "In our tests on 28 metals, its plasma frequencies missed the measured ones by 13% in the median and were mostly too high, most of all in the magnets Fe and FeSn, at 1.7 and 2.6 times the measured."}, "notes": ["BoltzTraP2 interpolated the bands from 408 irreducible k-points. The sums over the Fermi surface are at 300 K, without spin–orbit coupling. The plasma frequency is Drude's, unscreened. All electrons are taken to have one mean free path λ, which isn't calculated. Correlations that make electrons heavier are left out."], "values": {"plasma_frequency_eV": 2.84, "rms_fermi_velocity_1e5_m_per_s": 3.38, "resistivity_times_mean_free_path_1e-16_ohm_m2": 23.7, "lowest_plasma_frequency_eV": 1.7, "highest_plasma_frequency_eV": 3.61, "resistivity_times_mean_free_path_along_best_axis_1e-16_ohm_m2": 15.5, "resistivity_times_mean_free_path_along_worst_axis_1e-16_ohm_m2": 68.0}, "structure": {"cell": {"a": 3.31, "b": 4.496, "c": 12.367}, "sites": [["Sc", "2a", 0, 0, 0], ["Sc", "4j", 0.5, 0, 0.3106], ["Ru", "2c", 0.5, 0.5, 0], ["C", "8l", 0, 0.3416, 0.3705]], "relaxed_in": "r²SCAN", "starting_structure": "a measured one from the Crystallography Open Database"}, "ground_state": {"method": "r²SCAN", "program": "dft", "energy_above_hull_meV_per_atom": 0, "magnetic_order": "none"}, "notes_on_the_results": {"notes": ["The plasma frequency is 3.61 eV along b, 2.88 along a and 1.70 along c, with a root mean square of 2.84.", "The resistivity times λ is 15.5 × 10⁻¹⁶ Ω m² along b, 21.0 along a and 68.0 along c, with a harmonic mean of 23.7."]}, "run_times": {"this_property": ["r²SCAN single point with band energies (8 atoms, 480 k-points, bands at 145 k-points): 13 s on 4 vCPUs (AMD EPYC).", "r²SCAN single point with band energies, 2 runs (8 atoms, 480 k-points): 4 s (bands at 320 k-points) and 5 s (bands at 408 k-points) on 16 vCPUs (AMD EPYC).", "BoltzTraP2, band interpolation and Boltzmann transport, 2 runs (8 atoms, 3 bands): 3 s (145 irreducible k-points) and 3 s (408 irreducible k-points) on 4 vCPUs (Intel Xeon).", "Together these used 3.7 vCPU-minutes."]}}